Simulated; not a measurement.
{"formula": "ScTa2S6", "space_group": "C2/m", "property": "one free layer's structure and bands, and the energy to peel it off the crystal", "method": {"name": "r²SCAN+rVV10", "program": "dft", "known_error": "In our tests its exfoliation energies lay within the wide scatter of measurements for three crystals and 35% under the one measurement for a fourth, and of gapless layers only graphene has been compared, whose work function it put 0.3 eV too low."}, "notes": ["The layer's values leave out spin–orbit coupling.", "The shortest contact between the crystal's layers is S–S.", "The layer was relaxed with about 14 Å of vacuum between its images, keeping its symmetry, and wasn't tested for distortions or unstable vibrations. Its cell is converged to about 0.3% by its stress, with any steps made between relaxations in fixed cells.", "The space group and the ground state are the bulk crystal's, as are the sizes of the errors in the later notes, though their warnings about the method hold for the layer too."], "caution": "Some of these results are doubtful; see the notes after them.", "values": {"exfoliation_energy_meV_per_Å2": 20.6, "exfoliation_energy_meV_per_atom": 72, "exfoliation_energy_from_a_better_stacking_meV_per_Å2": 20.8, "layer_band_gap_eV": 0.0, "layer_states_at_fermi_level_per_eV_per_atom": 0.34, "layer_work_function_eV": 5.39, "layer_magnetic_order": "none", "layer_thickness_between_outermost_nuclei_Å": 2.99, "layer_strain_when_freed_percent": 0.0, "layer_spacing_in_the_crystal_Å": 5.87, "shortest_contact_between_layers_Å": 3.48}, "structure": {"free_layer": {"layer_group_in_its_standard_setting": "c2/m11", "cell": {"a": 3.458, "b": 9.325, "gamma": 100.69}, "columns": ["element", "x", "y", "height_Å"], "atoms": [["Sc", 0.0, 0.0, 0.0], ["Ta", 0.6642, 0.3283, -0.062], ["Ta", 0.3358, 0.6717, 0.062], ["S", 0.5613, 0.1225, -1.497], ["S", 0.2243, 0.4486, -1.451], ["S", 0.8841, 0.7683, -1.44], ["S", 0.1159, 0.2317, 1.44], ["S", 0.7757, 0.5514, 1.451], ["S", 0.4387, 0.8775, 1.497]], "relaxed_in": "r²SCAN+rVV10"}, "bulk_crystal": {"cell": {"a": 13.3, "b": 3.458, "c": 8.423, "beta": 106.17}, "sites": [["Sc", "2a", 0, 0, 0], ["Ta", "4i", 0.3325, 0, 0.6742], ["S", "4i", 0.0346, 0, 0.3152], ["S", "4i", 0.3059, 0, 0.3642], ["S", "4i", 0.3552, 0, 0.9635]], "relaxed_in": "r²SCAN+rVV10", "starting_structure": "a calculated one from the Alexandria database"}}, "ground_state": {"method": "r²SCAN+rVV10", "program": "dft", "energy_above_hull_meV_per_atom": 23, "magnetic_order": "none"}, "notes_on_the_results": {"notes": ["By an estimate from runs of rigid layers, the crystal would gain 0.3 meV/Å² by sliding its layers to another stacking."]}, "run_times": {"this_property": ["r²SCAN+rVV10 single point, 12 runs (9 atoms): from 9 s (96 k-points, cell with vacuum) to 31 s (1,152 k-points) on 16 vCPUs (AMD EPYC), summing to 4.5 min.", "r²SCAN+rVV10 relaxation in a fixed cell, 3 runs (9 atoms, 96 k-points, cell with vacuum): from 17 s (6 steps) to 20 s (8 steps) on 16 vCPUs (AMD EPYC), summing to 55 s.", "r²SCAN+rVV10 single point with band energies (9 atoms, 96 k-points, bands at 114 k-points, cell with vacuum): 17 s on 16 vCPUs (AMD EPYC).", "Together these used 91 vCPU-minutes."]}}